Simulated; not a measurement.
{"formula": "Ti5Mn4Al", "space_group": "P4/mmm", "property": "magnetic moments under pressure", "method": {"name": "r²SCAN, from cells of slightly less and more volume with the shape and atoms relaxed, at 0 K", "program": "dft", "known_error": "In our tests of r²SCAN on three strongly magnetic metals, the net moment's fall with pressure was within 12% of the measured one in two of them, but three times too small in YFe₂, and in 29 crystals whose d ln m/d ln V was 1 or more, another meta-GGA found no magnetic order in half, and typically differed by a factor of two in the rest."}, "notes": ["The remaining notes are on the crystal's structure and ground state.", "r²SCAN can give a metal moments that are too large, or that the real one lacks, and can choose the wrong order."], "caution": "The crystal's structure or ground state is in some doubt; see the notes after the results.", "structure": {"cell": {"a": 3.037, "c": 15.271}, "sites": [["Ti", "1a", 0, 0, 0], ["Ti", "2g", 0, 0, 0.2019], ["Ti", "2g", 0, 0, 0.386], ["Mn", "2h", 0.5, 0.5, 0.098], ["Mn", "2h", 0.5, 0.5, 0.2991], ["Al", "1d", 0.5, 0.5, 0.5]], "relaxed_in": "r²SCAN", "starting_structure": "a calculated one from the Alexandria database"}, "values": {"log_moment_slope_with_log_volume": 5.14, "hydrostatic_bulk_modulus_GPa": 107}, "ground_state": {"method": "r²SCAN", "program": "dft", "energy_above_hull_meV_per_atom": 22, "magnetic_order": "ferrimagnetic", "kind_of_order_is_decided_in_this_method": false}, "notes_on_the_results": {"notes": ["With 2% less and more volume (steps of 0.02 in ln V), and the shape and atoms relaxed, in the same magnetic order, the pressure changes by +2.21 and −2.06 GPa, which is a bulk modulus of 107 GPa. Each 1% of volume changes a by 0.34% and c by 0.33%.", "The integral of the spin density's size, which is 0.95 μB per atom, changes by −10.50% when squeezed and by +10.04% when stretched, so d ln m/d ln V is 5.14. The net moment changes by −0.182 and +0.170 μB per formula unit.", "The remaining notes are on the crystal's structure and ground state.", "The magnetic order is undecided, since the lowest states are too close to rank with confidence."]}, "run_times": {"this_property": ["r²SCAN relaxation in a fixed cell, 5 runs (10 atoms, 676 k-points, spin-polarised): from 25 s (2 steps) to 60 s (3 steps) on 16 vCPUs, summing to 3.2 min."]}}